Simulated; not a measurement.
{"formula": "Pd4Ag3Au2", "space_group": "C2/m", "property": "Mössbauer parameters", "of": {"nucleus": "197Au"}, "method": {"name": "r²SCAN", "program": "dft", "known_error": "Those of linear gold(I) were 11 to 38% too small, and those of square-planar gold(III) up to 1.9 mm/s off, most of all where the measured one is near zero."}, "notes": ["Spin–orbit coupling is left out, which can move the gradients at and beside Au. In our tests it moved some heavy elements' by next to nothing, and Bi's in Bi₂Se₃ by over half."], "structure": {"cell": {"a": 12.12, "b": 4.041, "c": 6.289, "beta": 108.77}, "sites": [["Pd", "4i", 0.2235, 0, 0.3365], ["Pd", "4i", 0.4428, 0, 0.6649], ["Ag", "2a", 0, 0, 0], ["Ag", "4i", 0.1109, 0, 0.6605], ["Au", "4i", 0.3346, 0, 0.9988]], "relaxed_in": "r²SCAN", "starting_structure": "a calculated one from the Alexandria database"}, "values": {"sites": {"Au": {"isomer_shift_mm_per_s": null, "quadrupole_splitting_mm_per_s": -0.38, "Vzz_1e21_V_per_m2": -3.46, "asymmetry": 0.46, "Vzz_axis": "towards a neighbouring Pd"}}}, "ground_state": {"method": "r²SCAN", "program": "dft", "energy_above_hull_meV_per_atom": 12, "magnetic_order": "none"}, "notes_on_the_results": {"notes": ["The parameters are for atoms at rest. Velocities are for the γ ray of 77.3 keV. The splitting has the sign of eQVzz, for the ground level's tabulated quadrupole moment Q of +547 mb (Stone, IAEA, INDC(NDS)-0833, 2021).", "At Au the isomer shift comes out as +0.76 mm/s.", "By Löwdin's projections in the DFT code, Au's d orbitals hold 9.77 electrons, and dxy + dx²−y² − (dxz + dyz)/2 − dz² is 0.00, with z along the axis of Vzz. These counts move charge from anions to cations, so they compare only between sites with like neighbours, and to about 0.03 electron. A positive imbalance makes Vzz more positive, but uneven p orbitals, which aren't counted, often outweigh it.", "The isomer shift is against a source in Pt, from the density at the nucleus by a straight line that is fitted to the measured shifts of 12 sites. It misses those by nearly a fifth of their range, so the shift isn't given as a value.", "The remaining notes are on the crystal's structure and ground state.", "Another structure of this formula, one from Alexandria in space group C2/m too but with its atoms arranged differently, lies 11 meV per atom below the crystal."]}, "run_times": {"this_property": ["r²SCAN single point with electric field gradients (9 atoms, 2,640 k-points): 97 s on 16 vCPUs (Intel Xeon).", "r²SCAN single point with electric field gradients on a coarser k-mesh as a check (9 atoms, 1,375 k-points): 49 s on 16 vCPUs (Intel Xeon).", "r²SCAN single point (9 atoms, 640 k-points): 14 s on 16 vCPUs (AMD EPYC).", "Together these used 43 vCPU-minutes."]}}